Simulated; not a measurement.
{"material": "TiZn₃ on GaAs(001)", "family": "metallic compounds on III–V and II–VI semiconductors", "design": {"semiconductor": "GaAs", "face": "(001)", "contact": "TiZn3"}, "name": "TiZn₃ on GaAs(001)", "semiconductor": "GaAs", "semiconductor_face": "(001)", "contact": "TiZn3", "contact_structure": "relaxed from COD 1527931", "contact_space_group": "Pm-3m", "spin": "none, so any magnetic order is left out", "terminating_element": null, "segregated_element": null, "method": "Periodic cells of alternating semiconductor and contact, each with two interfaces and its own orientation of the contact, which takes the strain. The learned potential PET-MAD chose each cell's endings and arrangement. Our DFT code then relaxed all but the semiconductor's middle in r²SCAN (PAW, 480 eV). A barrier joins r²SCAN's Fermi level to the bulk's HSE06 band edges through the electrostatic potential in that middle, with spin–orbit coupling in the valence edge. It and the interface energy are means of the cell's two interfaces. The interface energy is against the bulk semiconductor and the strained contact, whose strain energy is the learned potential's, at the chemical potentials given, which are in the middle of any range that is left free, and against the pure element for any added atoms. That with no reservoir has each cell at the potentials that favour it least, of those that the two crystals allow. A relaxation has settled once its forces are under 0.12 eV/Å and the next step promises under 0.03 eV, or once they are under 0.35 eV/Å and two steps have gained under 0.03 eV.", "check_against_measurements": {"summary": "This method failed its comparison with measurements on such contacts. Against 47 published barriers of cleanly laid contacts on III–V crystals, nearly all pure metals and two on an antimony-covered face, it was 0.30 eV off (root mean square), and 0.19 eV too low on average. The difference between two contacts on one crystal was 0.22 eV off, which is worse than the 0.17 eV of predicting none, though the difference between two semiconductors under one metal did beat that. These compounds, the ordered alloys and interface energies are unchecked. So these values are this method's, and aren't known to be a real contact's.", "properties": {}}, "notes": ["arsenic's chemical potential is against its layers as r²SCAN relaxed them, which lie much further apart than in grey arsenic", "every interface is clean and at 0 K; the search lets the outer 3 to 4 Å of each crystal mix, which for a reactive metal can take up most or all of the contact, as that may be only 11 Å thick", "the search is short and can miss the lowest arrangement, and the barriers have no image lowering or band bending", "the k-mesh is shifted to leave out the zone's centre, so states at a band's very edge aren't sampled; a negative barrier means that the Fermi level lies in the band, and its size is rough", "VASP supplied the band edges' small steps from the k-mesh to the true extrema, and the spin–orbit shift"], "caution": "Some of these results are doubtful; see the notes after them.", "electron_barrier_eV": 0.4, "hole_barrier_eV": 0.83, "hse06_band_gap_eV": 1.23, "interface_energy_J_per_m2": 0.5, "interface_energy_with_no_reservoir_J_per_m2": 1.0, "values_are": "means over the cells", "cells_without_a_result": 0, "barrier_standard_error_eV": 0.08, "barrier_standard_error_is": "from the 0.14 eV by which such a contact's cells usually scatter", "chemical_potentials_against_the_elements_eV": {"Ga": -0.45, "As": -0.45, "Ti": -0.45, "Zn": -0.15}, "cells": [{"contact_face": "(100)", "contact_strains_percent": [3.4, 3.4], "area_angstrom2": 64.3, "formula": "As37Ga32Ti18Zn39", "electron_barrier_eV": 0.36, "hole_barrier_eV": 0.86, "interface_energy_J_per_m2": 0.22, "rough_electron_barriers_at_the_semiconductors_upper_and_lower_faces_from_the_field_in_its_middle_eV": [0.29, 0.43], "k_mesh": [4, 4, 1], "largest_force_eV_per_angstrom": 0.058, "relaxation_settled": true, "thickest_mixed_layer_angstrom": 2.1, "contact_atoms": 57, "contact_atoms_over_3.6_angstrom_from_the_semiconductors": 36, "structure_from_the_learned_potential": {"lattice_angstrom": [[8.019, 0.0, 0.0], [0.0, 8.019, 0.0], [-2.015, -1.976, 37.898]], "species": ["Zn", "Zn", "Zn", "Zn", "Zn", "Zn", "Zn", "Zn", "Zn", "As", "Zn", "Zn", "Ti", "Ti", "Ti", "Ti", "As", "As", "As", "As", "Ti", "Ga", "Ga", "Ga", "Ga", "As", "As", "As", "As", "Ga", "Ga", "Ga", "Ga", "As", "As", "As", "As", "Ga", "Ga", "Ga", "Ga", "As", "As", "As", "As", "Ga", "Ga", "Ga", "Ga", "As", "As", "As", "As", "Ga", "Ga", "Ga", "Ga", "As", "As", "As", "As", "Ga", "Ga", "Ga", "Ga", "As", "As", "As", "As", "Ga", "Ga", "Ga", "Ga", "As", "As", "As", "As", "Ga", "Ga", "Ga", "Ga", "Ti", "As", "As", "As", "As", "Ti", "Ti", "Ti", "Ti", "Zn", "Zn", "Zn", "Zn", "Zn", "Zn", "Zn", "Zn", "Zn", "Zn", "Zn", "Zn", "Ti", "Zn", "Ti", "Zn", "Ti", "Zn", "Ti", "Zn", "Zn", "Zn", "Zn", "Zn", "Zn", "Zn", "Zn", "Zn", "Ti", "Zn", "Ti", "Zn", "Ti", "Zn", "Ti", "Zn"], "cartesian_positions_angstrom": [[6.018, 7.938, -15.4], [4.002, 1.999, -15.349], [0.026, 1.999, -15.346], [6.017, 4.082, -15.349], [0.028, 5.984, -15.29], [3.999, 5.984, -15.29], [2.011, 7.996, -15.172], [2.011, 3.999, -15.132], [6.022, 6.01, -13.552], [6.018, 1.928, -13.501], [2.012, 1.988, -13.495], [2.012, 6.004, -13.464], [4.1, 0.056, -13.348], [7.939, 0.053, -13.35], [7.886, 3.89, -13.268], [4.153, 3.888, -13.267], [8.001, 6.029, -11.583], [4.036, 6.03, -11.582], [0.099, 1.954, -11.416], [3.911, 1.955, -11.416], [6.018, 0.053, -11.383], [2.007, 6.031, -10.035], [6.015, 2.187, -9.929], [6.018, 5.887, -9.935], [2.005, 1.943, -9.866], [2.006, 4.025, -8.578], [6.017, 0.012, -8.568], [2.007, 7.959, -8.521], [6.015, 4.034, -8.433], [0.006, 8.007, -7.118], [4.008, 8.005, -7.119], [3.938, 4.018, -7.078], [0.072, 4.019, -7.078], [4.014, 6.018, -5.676], [4.01, 1.994, -5.692], [8.015, 6.019, -5.677], [8.02, 1.996, -5.691], [6.015, 2.005, -4.253], [6.015, 6.015, -4.253], [2.005, 2.005, -4.253], [2.005, 6.015, -4.253], [6.015, 4.01, -2.835], [6.015, 0.0, -2.835], [2.005, 4.01, -2.835], [2.005, 0.0, -2.835], [0.0, 0.0, -1.418], [0.0, 4.01, -1.418], [4.01, 0.0, -1.418], [4.01, 4.01, -1.418], [0.0, 2.005, 0.0], [0.0, 6.015, 0.0], [4.01, 2.005, 0.0], [4.01, 6.015, 0.0], [2.005, 6.015, 1.418], [2.005, 2.005, 1.418], [6.015, 6.015, 1.418], [6.015, 2.005, 1.418], [2.005, 0.0, 2.835], [2.005, 4.01, 2.835], [6.015, 0.0, 2.835], [6.015, 4.01, 2.835], [4.01, 4.01, 4.253], [4.01, 0.0, 4.253], [8.019, 4.01, 4.253], [8.019, 0.0, 4.253], [4.002, 6.016, 5.685], [4.003, 2.002, 5.684], [8.027, 6.016, 5.685], [8.026, 2.002, 5.684], [6.014, 6.094, 7.078], [6.014, 1.931, 7.079], [2.005, 6.036, 7.121], [2.005, 1.989, 7.118], [6.012, 4.012, 8.419], [2.003, 4.01, 8.545], [2.005, 0.002, 8.552], [6.015, 8.021, 8.592], [7.871, 4.008, 9.895], [4.156, 4.013, 9.9], [3.981, 0.006, 9.981], [0.03, 0.003, 9.983], [2.0, 4.01, 11.349], [0.02, 6.006, 11.512], [3.975, 6.01, 11.512], [0.023, 2.014, 11.515], [3.975, 2.016, 11.515], [6.009, 6.043, 13.23], [6.01, 1.984, 13.231], [1.998, 5.988, 13.304], [2.0, 2.039, 13.304], [3.987, 0.003, 13.462], [0.009, 0.003, 13.464], [-0.0, 4.014, 13.489], [3.999, 4.014, 13.492], [6.01, 4.016, 15.113], [6.01, 0.005, 15.134], [2.0, 0.004, 15.131], [2.002, 4.016, 15.234], [7.997, 6.017, 15.237], [7.998, 2.014, 15.236], [4.019, 6.017, 15.237], [4.02, 2.014, 15.236], [6.008, 2.009, 17.056], [8.001, 4.015, 17.047], [6.008, 6.02, 17.06], [8.008, 0.005, 17.035], [1.999, 1.998, 17.046], [4.015, 4.014, 17.055], [1.999, 6.031, 17.049], [4.008, 0.005, 17.032], [6.024, 4.013, 18.9], [8.013, 2.015, 18.898], [6.01, 0.007, 18.899], [8.013, 6.014, 18.899], [1.988, 4.013, 18.89], [4.004, 2.001, 18.902], [2.002, 0.007, 18.897], [4.003, 6.024, 18.905], [6.035, 2.018, 20.757], [8.015, 4.009, 20.808], [6.04, 6.014, 20.754], [8.015, 0.011, 20.754], [1.975, 2.02, 20.752], [4.005, 4.01, 20.702], [1.97, 6.012, 20.75], [4.005, 0.014, 20.751]]}, "structure_relaxed_in_r2scan": {"lattice_angstrom": [[8.019, 0.0, 0.0], [0.0, 8.019, 0.0], [-2.02, -1.98, 37.93]], "species": ["Zn", "Zn", "Zn", "Zn", "Zn", "Zn", "Zn", "Zn", "Zn", "As", "Zn", "Zn", "Ti", "Ti", "Ti", "Ti", "As", "As", "As", "As", "Ti", "Ga", "Ga", "Ga", "Ga", "As", "As", "As", "As", "Ga", "Ga", "Ga", "Ga", "As", "As", "As", "As", "Ga", "Ga", "Ga", "Ga", "As", "As", "As", "As", "Ga", "Ga", "Ga", "Ga", "As", "As", "As", "As", "Ga", "Ga", "Ga", "Ga", "As", "As", "As", "As", "Ga", "Ga", "Ga", "Ga", "As", "As", "As", "As", "Ga", "Ga", "Ga", "Ga", "As", "As", "As", "As", "Ga", "Ga", "Ga", "Ga", "Ti", "As", "As", "As", "As", "Ti", "Ti", "Ti", "Ti", "Zn", "Zn", "Zn", "Zn", "Zn", "Zn", "Zn", "Zn", "Zn", "Zn", "Zn", "Zn", "Ti", "Zn", "Ti", "Zn", "Ti", "Zn", "Ti", "Zn", "Zn", "Zn", "Zn", "Zn", "Zn", "Zn", "Zn", "Zn", "Ti", "Zn", "Ti", "Zn", "Ti", "Zn", "Ti", "Zn"], "cartesian_positions_angstrom": [[6.02, 7.946, -15.433], [3.972, 1.997, -15.368], [0.051, 1.996, -15.362], [6.021, 4.087, -15.397], [0.021, 5.978, -15.301], [4.0, 5.975, -15.299], [2.012, 8.015, -15.168], [2.014, 4.001, -15.145], [6.019, 5.999, -13.596], [6.02, 1.958, -13.514], [2.01, 2.003, -13.5], [2.012, 6.01, -13.514], [4.14, 0.072, -13.351], [7.9, 0.072, -13.348], [7.848, 3.862, -13.273], [4.192, 3.863, -13.275], [7.995, 6.022, -11.62], [4.037, 6.022, -11.618], [0.081, 1.959, -11.411], [3.932, 1.959, -11.412], [6.016, 0.067, -11.377], [2.008, 6.025, -10.064], [6.016, 2.188, -9.884], [6.017, 5.891, -9.943], [2.007, 1.956, -9.884], [2.005, 4.028, -8.562], [6.015, 0.024, -8.545], [2.005, 7.962, -8.521], [6.015, 4.054, -8.408], [0.008, 8.004, -7.121], [4.004, 8.004, -7.121], [3.937, 4.02, -7.068], [0.073, 4.021, -7.068], [4.012, 6.024, -5.663], [4.007, 1.992, -5.682], [8.018, 6.025, -5.663], [8.022, 1.992, -5.682], [6.015, 2.005, -4.253], [6.015, 6.015, -4.253], [2.005, 2.005, -4.253], [2.005, 6.015, -4.253], [6.015, 4.01, -2.835], [6.015, 0.0, -2.835], [2.005, 4.01, -2.835], [2.005, 0.0, -2.835], [0.0, 0.0, -1.418], [0.0, 4.01, -1.418], [4.01, 0.0, -1.418], [4.01, 4.01, -1.418], [0.0, 2.005, 0.0], [0.0, 6.015, 0.0], [4.01, 2.005, 0.0], [4.01, 6.015, 0.0], [2.005, 6.015, 1.418], [2.005, 2.005, 1.418], [6.015, 6.015, 1.418], [6.015, 2.005, 1.418], [2.005, 0.0, 2.835], [2.005, 4.01, 2.835], [6.015, 0.0, 2.835], [6.015, 4.01, 2.835], [4.01, 4.01, 4.253], [4.01, 0.0, 4.253], [8.019, 4.01, 4.253], [8.019, 0.0, 4.253], [3.997, 6.021, 5.673], [3.998, 1.999, 5.673], [8.03, 6.021, 5.673], [8.03, 1.999, 5.673], [6.014, 6.09, 7.067], [6.013, 1.933, 7.067], [2.004, 6.032, 7.12], [2.004, 1.989, 7.12], [6.012, 4.011, 8.397], [2.003, 4.01, 8.511], [2.004, 0.001, 8.549], [6.013, 8.021, 8.572], [7.881, 4.01, 9.875], [4.144, 4.012, 9.876], [3.988, 0.003, 10.002], [0.019, 0.002, 10.0], [2.002, 4.013, 11.34], [0.026, 6.003, 11.522], [3.973, 6.004, 11.525], [0.028, 2.019, 11.524], [3.974, 2.022, 11.523], [6.01, 6.053, 13.217], [6.009, 1.975, 13.218], [1.998, 5.968, 13.286], [2.001, 2.06, 13.286], [3.984, 0.004, 13.48], [0.001, 0.005, 13.483], [-0.014, 4.013, 13.529], [4.017, 4.014, 13.528], [6.009, 4.016, 15.135], [6.002, 0.003, 15.149], [1.997, 0.003, 15.125], [2.0, 4.016, 15.254], [7.996, 6.018, 15.242], [7.995, 2.014, 15.238], [4.022, 6.015, 15.231], [4.021, 2.015, 15.234], [6.006, 2.007, 17.058], [8.0, 4.013, 17.036], [5.995, 6.021, 17.058], [8.011, 0.006, 17.03], [1.999, 1.976, 17.053], [4.013, 4.014, 17.046], [2.009, 6.053, 17.054], [4.006, 0.005, 17.016], [6.017, 4.013, 18.907], [8.01, 2.038, 18.914], [6.006, 0.004, 18.909], [8.01, 5.989, 18.897], [1.988, 4.012, 18.884], [4.005, 2.002, 18.917], [1.999, 0.004, 18.923], [4.005, 6.02, 18.934], [6.034, 2.014, 20.776], [8.008, 4.005, 20.85], [6.056, 6.016, 20.772], [8.012, 0.011, 20.765], [1.972, 2.026, 20.77], [4.003, 4.013, 20.737], [1.948, 6.004, 20.767], [4.002, 0.012, 20.786]]}}, {"contact_face": "(100)", "contact_strains_percent": [3.4, 3.4], "area_angstrom2": 80.4, "formula": "As45Ga40Ti23Zn47", "electron_barrier_eV": 0.47, "hole_barrier_eV": 0.76, "interface_energy_J_per_m2": 0.58, "k_mesh": [4, 4, 1], "largest_force_eV_per_angstrom": 0.1, "relaxation_settled": true, "thickest_mixed_layer_angstrom": 2.1, "contact_atoms": 70, "contact_atoms_over_3.6_angstrom_from_the_semiconductors": 42, "structure_from_the_learned_potential": {"lattice_angstrom": [[4.01, 8.019, 0.0], [-8.019, 4.01, 0.0], [0.583, -2.958, 36.69]], "species": ["Zn", "Zn", "Zn", "Zn", "Zn", "Zn", "Zn", "Zn", "Zn", "Zn", "Zn", "Zn", "Ti", "Ti", "Ti", "As", "As", "Ti", "Ti", "As", "As", "As", "As", "Ti", "Ga", "Ga", "Ga", "Ga", "Ga", "As", "As", "As", "As", "As", "Ga", "Ga", "Ga", "Ga", "Ga", "As", "As", "As", "As", "As", "Ga", "Ga", "Ga", "Ga", "Ga", "As", "As", "As", "As", "As", "Ga", "Ga", "Ga", "Ga", "Ga", "As", "As", "As", "As", "As", "Ga", "Ga", "Ga", "Ga", "Ga", "As", "As", "As", "As", "As", "Ga", "Ga", "Ga", "Ga", "Ga", "As", "As", "As", "As", "As", "Ga", "Ga", "Ga", "Ga", "Ga", "As", "As", "As", "As", "As", "Ga", "Ga", "Ti", "Ga", "Ga", "Ti", "Ga", "As", "As", "As", "As", "Ti", "Ti", "Ti", "Ti", "Ti", "Zn", "Zn", "Zn", "Zn", "Zn", "Zn", "Zn", "Zn", "Zn", "Zn", "Zn", "Zn", "Zn", "Zn", "Zn", "Ti", "Ti", "Ti", "Ti", "Ti", "Zn", "Zn", "Zn", "Zn", "Zn", "Zn", "Zn", "Zn", "Zn", "Zn", "Zn", "Zn", "Zn", "Zn", "Zn", "Ti", "Ti", "Ti", "Ti", "Ti", "Zn", "Zn", "Zn", "Zn", "Zn"], "cartesian_positions_angstrom": [[-1.384, 1.362, -14.706], [-3.039, 10.117, -14.57], [-3.954, 4.532, -14.589], [-0.231, 9.776, -14.58], [-6.694, 4.92, -14.553], [-1.006, 4.132, -14.515], [-0.578, 6.908, -14.49], [1.781, 3.741, -14.49], [-3.497, 7.418, -14.478], [2.21, 6.57, -14.457], [-1.694, 8.545, -12.738], [-5.28, 5.888, -12.644], [-2.507, 5.782, -12.619], [-5.528, 3.206, -12.604], [1.211, 8.626, -12.522], [-2.509, 3.275, -12.463], [3.732, 7.63, -12.435], [-0.079, 2.164, -12.402], [-4.268, 9.042, -12.228], [1.34, 4.261, -12.079], [-0.182, 6.509, -11.884], [-0.111, 9.881, -10.77], [-3.946, 6.878, -10.763], [-4.105, 4.349, -10.342], [-6.591, 6.078, -10.094], [-1.377, 1.897, -10.05], [-2.62, 9.905, -10.084], [2.561, 5.827, -9.934], [-1.69, 6.116, -9.846], [-6.105, 3.979, -8.641], [2.083, 7.944, -8.615], [-1.978, 3.97, -8.618], [1.902, 3.95, -8.47], [-1.971, 8.089, -8.455], [-4.043, 3.993, -7.148], [0.085, 8.055, -7.13], [-4.053, 7.945, -7.096], [3.97, 8.006, -7.073], [-0.01, 4.061, -7.019], [-3.99, 2.015, -5.701], [-4.014, 5.966, -5.681], [-4.001, 9.985, -5.687], [-0.011, 2.007, -5.673], [-0.008, 6.074, -5.664], [2.005, 6.015, -4.253], [-2.005, 2.005, -4.253], [-2.005, 6.015, -4.253], [-2.005, 10.024, -4.253], [-6.015, 6.015, -4.253], [2.005, 8.019, -2.835], [-2.005, 4.01, -2.835], [-2.005, 8.019, -2.835], [-6.015, 4.01, -2.835], [2.005, 4.01, -2.835], [-4.01, 8.019, -1.418], [4.01, 8.019, -1.418], [0.0, 4.01, -1.418], [0.0, 8.019, -1.418], [-4.01, 4.01, -1.418], [-4.01, 10.024, 0.0], [0.0, 2.005, 0.0], [0.0, 6.015, 0.0], [-4.01, 2.005, 0.0], [-4.01, 6.015, 0.0], [-2.005, 6.015, 1.418], [-2.005, 10.024, 1.418], [-6.015, 6.015, 1.418], [2.005, 6.015, 1.418], [-2.005, 2.005, 1.418], [-2.005, 8.019, 2.835], [-6.015, 4.01, 2.835], [2.005, 4.01, 2.835], [2.005, 8.019, 2.835], [-2.005, 4.01, 2.835], [0.0, 4.01, 4.253], [0.0, 8.019, 4.253], [-4.01, 4.01, 4.253], [-4.01, 8.019, 4.253], [0.0, 0.0, 4.253], [0.027, 6.015, 5.71], [-4.0, 2.006, 5.687], [-4.033, 6.0, 5.681], [-4.0, 10.022, 5.652], [-0.008, 2.021, 5.682], [-2.004, 10.084, 7.068], [-2.025, 5.992, 7.07], [-2.01, 2.02, 7.118], [2.07, 5.972, 7.121], [-6.036, 6.002, 7.113], [2.244, 8.014, 8.474], [-2.285, 8.062, 8.544], [-2.04, 4.061, 8.57], [-5.84, 7.951, 8.571], [-6.313, 4.018, 8.567], [-0.038, 7.98, 9.311], [0.084, 3.994, 9.753], [-2.132, 10.19, 10.207], [-4.178, 7.466, 10.477], [-2.986, 4.484, 10.847], [2.019, 8.031, 11.052], [-5.695, 4.763, 11.037], [0.268, 9.904, 11.028], [-0.193, 1.823, 11.028], [-4.465, 10.079, 11.075], [0.032, 6.208, 11.078], [-4.066, 5.993, 12.697], [-3.462, 11.766, 12.775], [1.703, 5.426, 12.828], [-0.65, 8.242, 12.827], [-1.832, 2.608, 12.832], [-3.36, 8.718, 12.83], [1.248, 2.604, 12.921], [-1.39, 5.412, 12.937], [-4.751, 3.182, 12.976], [1.949, 8.01, 13.688], [-0.069, 4.008, 14.659], [-5.184, 7.64, 14.656], [-2.442, 7.148, 14.672], [-5.709, 4.866, 14.705], [-2.964, 4.366, 14.712], [-2.087, 9.982, 14.746], [-4.685, 10.255, 14.812], [-0.299, 1.365, 14.813], [0.557, 9.746, 14.831], [0.193, 6.642, 14.838], [-3.268, 11.645, 16.619], [-1.68, 2.806, 16.589], [-4.073, 6.001, 16.6], [1.566, 5.179, 16.597], [-0.872, 8.374, 16.634], [-3.631, 8.767, 16.624], [1.95, 8.009, 16.572], [-4.519, 3.224, 16.625], [1.171, 2.449, 16.612], [-1.291, 5.547, 16.629], [3.145, 6.41, 18.461], [0.754, 9.613, 18.457], [-5.671, 4.818, 18.45], [-0.058, 3.976, 18.48], [-2.473, 7.173, 18.453], [-2.063, 10.018, 18.452], [-0.472, 1.224, 18.473], [-2.871, 4.382, 18.473], [-5.28, 7.601, 18.466], [0.368, 6.781, 18.459], [-3.234, 11.643, 20.291], [-1.659, 2.805, 20.396], [-4.088, 5.998, 20.315], [1.55, 5.173, 20.347], [-0.88, 8.388, 20.28], [-3.661, 8.782, 20.281], [1.939, 8.028, 20.302], [-4.471, 3.206, 20.319], [1.164, 2.392, 20.383], [-1.267, 5.576, 20.309]]}, "structure_relaxed_in_r2scan": {"lattice_angstrom": [[4.01, 8.019, 0.0], [-8.019, 4.01, 0.0], [0.59, -2.954, 36.674]], "species": ["Zn", "Zn", "Zn", "Zn", "Zn", "Zn", "Zn", "Zn", "Zn", "Zn", "Zn", "Zn", "Ti", "Ti", "Ti", "As", "As", "Ti", "Ti", "As", "As", "As", "As", "Ti", "Ga", "Ga", "Ga", "Ga", "Ga", "As", "As", "As", "As", "As", "Ga", "Ga", "Ga", "Ga", "Ga", "As", "As", "As", "As", "As", "Ga", "Ga", "Ga", "Ga", "Ga", "As", "As", "As", "As", "As", "Ga", "Ga", "Ga", "Ga", "Ga", "As", "As", "As", "As", "As", "Ga", "Ga", "Ga", "Ga", "Ga", "As", "As", "As", "As", "As", "Ga", "Ga", "Ga", "Ga", "Ga", "As", "As", "As", "As", "As", "Ga", "Ga", "Ga", "Ga", "Ga", "As", "As", "As", "As", "As", "Ga", "Ga", "Ti", "Ga", "Ga", "Ti", "Ga", "As", "As", "As", "As", "Ti", "Ti", "Ti", "Ti", "Ti", "Zn", "Zn", "Zn", "Zn", "Zn", "Zn", "Zn", "Zn", "Zn", "Zn", "Zn", "Zn", "Zn", "Zn", "Zn", "Ti", "Ti", "Ti", "Ti", "Ti", "Zn", "Zn", "Zn", "Zn", "Zn", "Zn", "Zn", "Zn", "Zn", "Zn", "Zn", "Zn", "Zn", "Zn", "Zn", "Ti", "Ti", "Ti", "Ti", "Ti", "Zn", "Zn", "Zn", "Zn", "Zn"], "cartesian_positions_angstrom": [[-1.386, 1.347, -14.694], [-3.055, 10.094, -14.543], [-3.998, 4.54, -14.549], [-0.28, 9.766, -14.584], [-6.702, 4.905, -14.535], [-0.99, 4.123, -14.457], [-0.57, 6.882, -14.449], [1.776, 3.765, -14.425], [-3.529, 7.399, -14.464], [2.2, 6.584, -14.409], [-1.701, 8.535, -12.725], [-5.288, 5.931, -12.639], [-2.508, 5.796, -12.605], [-5.6, 3.211, -12.573], [1.18, 8.683, -12.54], [-2.558, 3.298, -12.493], [3.695, 7.628, -12.408], [-0.058, 2.133, -12.399], [-4.288, 9.043, -12.221], [1.305, 4.26, -12.036], [-0.172, 6.54, -11.871], [-0.11, 9.921, -10.754], [-3.958, 6.902, -10.771], [-4.135, 4.39, -10.366], [-6.596, 6.038, -10.087], [-1.36, 1.876, -10.054], [-2.628, 9.924, -10.11], [2.586, 5.84, -9.914], [-1.725, 6.118, -9.849], [-6.097, 3.978, -8.598], [2.095, 7.947, -8.588], [-1.959, 3.964, -8.612], [1.913, 3.936, -8.473], [-1.96, 8.108, -8.455], [-4.023, 3.993, -7.152], [0.088, 8.067, -7.128], [-4.043, 7.949, -7.102], [3.98, 8.018, -7.047], [-0.007, 4.068, -7.03], [-3.99, 2.021, -5.686], [-4.008, 5.97, -5.679], [-4.002, 9.988, -5.678], [-0.01, 2.021, -5.659], [-0.007, 6.077, -5.662], [2.005, 6.015, -4.253], [-2.005, 2.005, -4.253], [-2.005, 6.015, -4.253], [-2.005, 10.024, -4.253], [-6.015, 6.015, -4.253], [2.005, 8.019, -2.835], [-2.005, 4.01, -2.835], [-2.005, 8.019, -2.835], [-6.015, 4.01, -2.835], [2.005, 4.01, -2.835], [-4.01, 8.019, -1.418], [4.01, 8.019, -1.418], [0.0, 4.01, -1.418], [0.0, 8.019, -1.418], [-4.01, 4.01, -1.418], [-4.01, 10.024, 0.0], [0.0, 2.005, 0.0], [0.0, 6.015, 0.0], [-4.01, 2.005, 0.0], [-4.01, 6.015, 0.0], [-2.005, 6.015, 1.418], [-2.005, 10.024, 1.418], [-6.015, 6.015, 1.418], [2.005, 6.015, 1.418], [-2.005, 2.005, 1.418], [-2.005, 8.019, 2.835], [-6.015, 4.01, 2.835], [2.005, 4.01, 2.835], [2.005, 8.019, 2.835], [-2.005, 4.01, 2.835], [0.0, 4.01, 4.253], [0.0, 8.019, 4.253], [-4.01, 4.01, 4.253], [-4.01, 8.019, 4.253], [0.0, 0.0, 4.253], [0.03, 6.016, 5.699], [-3.994, 2.009, 5.673], [-4.026, 6.003, 5.67], [-3.997, 10.021, 5.64], [-0.008, 2.019, 5.676], [-1.999, 10.064, 7.056], [-2.015, 6.002, 7.07], [-2.011, 2.013, 7.125], [2.072, 5.982, 7.118], [-6.028, 5.98, 7.113], [2.292, 8.009, 8.472], [-2.266, 8.062, 8.513], [-2.052, 4.072, 8.558], [-5.841, 7.947, 8.546], [-6.364, 3.987, 8.542], [-0.012, 8.008, 9.304], [0.077, 3.976, 9.742], [-2.108, 10.147, 10.189], [-4.262, 7.463, 10.515], [-3.011, 4.522, 10.831], [2.02, 8.009, 11.097], [-5.703, 4.757, 11.024], [0.273, 9.944, 11.002], [-0.19, 1.801, 11.02], [-4.457, 10.074, 11.004], [0.029, 6.222, 11.069], [-4.06, 5.993, 12.682], [-3.47, 11.707, 12.739], [1.708, 5.421, 12.786], [-0.679, 8.298, 12.802], [-1.823, 2.602, 12.79], [-3.436, 8.738, 12.861], [1.239, 2.574, 12.923], [-1.371, 5.462, 12.947], [-4.709, 3.198, 12.978], [1.943, 8.017, 13.708], [-0.06, 4.009, 14.643], [-5.214, 7.619, 14.667], [-2.442, 7.17, 14.669], [-5.716, 4.854, 14.697], [-2.938, 4.378, 14.714], [-2.092, 9.983, 14.714], [-4.698, 10.247, 14.807], [-0.305, 1.352, 14.812], [0.567, 9.765, 14.826], [0.19, 6.656, 14.828], [-3.28, 11.631, 16.624], [-1.674, 2.815, 16.584], [-4.073, 5.994, 16.598], [1.556, 5.178, 16.608], [-0.884, 8.392, 16.632], [-3.648, 8.763, 16.619], [1.941, 8.004, 16.594], [-4.519, 3.223, 16.619], [1.165, 2.44, 16.625], [-1.294, 5.554, 16.614], [3.145, 6.401, 18.481], [0.758, 9.622, 18.465], [-5.674, 4.836, 18.455], [-0.069, 3.978, 18.488], [-2.483, 7.166, 18.455], [-2.075, 10.018, 18.453], [-0.466, 1.231, 18.475], [-2.885, 4.377, 18.476], [-5.27, 7.601, 18.478], [0.35, 6.772, 18.462], [-3.222, 11.662, 20.305], [-1.652, 2.789, 20.429], [-4.099, 6.005, 20.332], [1.54, 5.165, 20.363], [-0.889, 8.387, 20.265], [-3.659, 8.781, 20.296], [1.934, 8.027, 20.308], [-4.482, 3.216, 20.317], [1.162, 2.396, 20.394], [-1.289, 5.568, 20.313]]}}, {"contact_face": "(110)", "contact_strains_percent": [3.4, -2.5], "area_angstrom2": 64.3, "formula": "As33Ga30Ti16Zn36", "electron_barrier_eV": 0.36, "hole_barrier_eV": 0.87, "interface_energy_J_per_m2": 0.71, "k_mesh": [6, 2, 1], "largest_force_eV_per_angstrom": 0.091, "relaxation_settled": true, "thickest_mixed_layer_angstrom": 2.1, "contact_atoms": 52, "contact_atoms_over_3.6_angstrom_from_the_semiconductors": 28, "structure_from_the_learned_potential": {"lattice_angstrom": [[4.01, 4.01, 0.0], [-8.019, 8.019, 0.0], [-1.141, 0.951, 34.573]], "species": ["Zn", "Zn", "Zn", "Ti", "Ti", "Ti", "Zn", "Zn", "Zn", "Zn", "Zn", "Zn", "Zn", "Ga", "Ga", "Ti", "Ti", "Ti", "As", "As", "As", "As", "Ga", "Ga", "Ga", "Ga", "As", "As", "As", "As", "Ga", "Ga", "Ga", "Ga", "As", "As", "As", "As", "Ga", "Ga", "Ga", "Ga", "As", "As", "As", "As", "Ga", "Ga", "Ga", "Ga", "As", "As", "As", "As", "Ga", "Ga", "Ga", "Ga", "As", "As", "As", "As", "Ga", "Ga", "Ga", "Ga", "As", "As", "As", "As", "Ga", "Ga", "Ga", "Ga", "As", "Ti", "As", "As", "As", "Ti", "Ti", "Zn", "Ti", "Zn", "As", "Zn", "Zn", "Zn", "Zn", "Zn", "Zn", "Ti", "Ti", "Zn", "Zn", "Ti", "Zn", "Zn", "Zn", "Zn", "Zn", "Zn", "Zn", "Zn", "Zn", "Zn", "Ti", "Ti", "Ti", "Zn", "Zn", "Zn", "Zn", "Zn", "Zn"], "cartesian_positions_angstrom": [[-0.028, 8.022, -13.113], [-2.705, 10.714, -13.087], [2.603, 5.345, -13.093], [-2.047, 6.024, -13.04], [0.615, 3.334, -13.008], [-4.723, 8.714, -12.966], [-2.266, 8.412, -11.892], [-1.785, 3.649, -11.878], [3.06, 3.146, -11.678], [0.842, 0.947, -11.642], [0.25, 5.686, -11.617], [-4.33, 6.354, -11.604], [0.761, 3.283, -10.409], [-4.868, 8.825, -10.364], [-2.034, 6.021, -10.263], [-0.028, 8.025, -10.268], [-2.626, 10.501, -10.274], [-1.481, 1.554, -10.265], [-1.943, 3.778, -8.763], [-2.091, 8.251, -8.748], [1.942, 4.081, -8.404], [-5.946, 7.877, -8.35], [-4.012, 4.004, -7.228], [3.988, 4.021, -7.054], [-0.077, 4.042, -7.055], [-3.92, 7.979, -7.023], [-0.021, 2.021, -5.665], [-0.038, 6.065, -5.71], [-3.971, 5.949, -5.701], [-3.988, 10.018, -5.667], [-6.015, 6.015, -4.253], [2.005, 2.005, -4.253], [2.005, 6.015, -4.253], [-2.005, 6.015, -4.253], [-6.015, 8.019, -2.835], [2.005, 4.01, -2.835], [-2.005, 4.01, -2.835], [-2.005, 8.019, -2.835], [-4.01, 4.01, -1.418], [-4.01, 8.019, -1.418], [4.01, 4.01, -1.418], [0.0, 4.01, -1.418], [-4.01, 6.015, 0.0], [-4.01, 10.024, 0.0], [0.0, 2.005, 0.0], [0.0, 6.015, 0.0], [2.005, 6.015, 1.418], [-2.005, 6.015, 1.418], [-6.015, 6.015, 1.418], [2.005, 2.005, 1.418], [-2.005, 4.01, 2.835], [-2.005, 8.019, 2.835], [-6.015, 8.019, 2.835], [2.005, 4.01, 2.835], [4.01, 4.01, 4.253], [0.0, 4.01, 4.253], [0.0, 8.019, 4.253], [-4.01, 8.019, 4.253], [-0.016, 1.999, 5.688], [0.029, 6.002, 5.701], [-4.011, 6.016, 5.665], [-4.035, 10.037, 5.678], [-6.024, 6.098, 7.051], [-2.0, 5.982, 7.067], [-6.047, 10.002, 7.101], [2.027, 5.982, 7.163], [-2.08, 8.064, 8.367], [-1.902, 4.003, 8.563], [2.114, 3.931, 8.592], [-6.027, 8.048, 8.583], [-0.09, 8.085, 9.663], [-3.975, 8.081, 9.902], [-3.948, 11.872, 10.1], [0.279, 4.035, 10.141], [-3.906, 6.032, 11.163], [-1.849, 4.278, 11.426], [-0.349, 1.771, 11.647], [-3.648, 9.793, 11.644], [-0.37, 6.749, 11.669], [-1.212, 9.002, 13.046], [-3.926, 11.777, 13.146], [-5.904, 9.699, 13.196], [1.573, 6.193, 13.256], [-3.106, 6.891, 13.348], [-0.635, 4.278, 13.618], [-5.566, 7.346, 14.48], [-3.502, 9.362, 14.619], [1.905, 3.888, 14.653], [-2.998, 4.614, 14.662], [-0.815, 6.766, 14.753], [-0.217, 1.853, 14.844], [-3.227, 7.023, 15.955], [-5.84, 9.609, 15.989], [-1.238, 9.066, 16.001], [-3.805, 11.591, 16.032], [-0.518, 4.295, 16.065], [1.463, 6.294, 16.073], [1.848, 3.945, 17.385], [-0.889, 6.651, 17.411], [-3.545, 9.301, 17.408], [-0.152, 1.962, 17.458], [-2.878, 4.654, 17.361], [-5.521, 7.322, 17.384], [-0.511, 4.293, 18.806], [-3.195, 6.974, 18.747], [-5.869, 9.648, 18.79], [1.483, 6.299, 18.765], [-1.198, 8.992, 18.75], [-3.849, 11.646, 18.763], [-0.179, 1.954, 20.183], [-2.843, 4.658, 20.07], [-5.534, 7.316, 20.176], [1.82, 3.953, 20.157], [-0.854, 6.644, 20.164], [-3.548, 9.296, 20.086]]}, "structure_relaxed_in_r2scan": {"lattice_angstrom": [[4.01, 4.01, 0.0], [-8.019, 8.019, 0.0], [-1.14, 0.95, 34.506]], "species": ["Zn", "Zn", "Zn", "Ti", "Ti", "Ti", "Zn", "Zn", "Zn", "Zn", "Zn", "Zn", "Zn", "Ga", "Ga", "Ti", "Ti", "Ti", "As", "As", "As", "As", "Ga", "Ga", "Ga", "Ga", "As", "As", "As", "As", "Ga", "Ga", "Ga", "Ga", "As", "As", "As", "As", "Ga", "Ga", "Ga", "Ga", "As", "As", "As", "As", "Ga", "Ga", "Ga", "Ga", "As", "As", "As", "As", "Ga", "Ga", "Ga", "Ga", "As", "As", "As", "As", "Ga", "Ga", "Ga", "Ga", "As", "As", "As", "As", "Ga", "Ga", "Ga", "Ga", "As", "Ti", "As", "As", "As", "Ti", "Ti", "Zn", "Ti", "Zn", "As", "Zn", "Zn", "Zn", "Zn", "Zn", "Zn", "Ti", "Ti", "Zn", "Zn", "Ti", "Zn", "Zn", "Zn", "Zn", "Zn", "Zn", "Zn", "Zn", "Zn", "Zn", "Ti", "Ti", "Ti", "Zn", "Zn", "Zn", "Zn", "Zn", "Zn"], "cartesian_positions_angstrom": [[-0.039, 8.031, -13.084], [-2.718, 10.717, -13.054], [2.596, 5.354, -13.059], [-2.059, 6.027, -13.032], [0.607, 3.327, -12.989], [-4.72, 8.729, -12.946], [-2.268, 8.41, -11.882], [-1.803, 3.646, -11.875], [3.032, 3.156, -11.645], [0.86, 0.945, -11.61], [0.222, 5.654, -11.586], [-4.328, 6.385, -11.582], [0.685, 3.283, -10.378], [-4.812, 8.838, -10.341], [-2.05, 6.033, -10.283], [-0.037, 8.031, -10.253], [-2.608, 10.465, -10.226], [-1.523, 1.572, -10.22], [-1.91, 3.795, -8.774], [-2.13, 8.245, -8.754], [1.958, 4.029, -8.384], [-5.945, 7.923, -8.343], [-4.013, 4.001, -7.256], [3.998, 4.024, -7.06], [-0.062, 4.041, -7.052], [-3.929, 7.979, -7.012], [-0.02, 2.022, -5.651], [-0.03, 6.071, -5.699], [-3.978, 5.941, -5.688], [-3.988, 10.022, -5.651], [-6.015, 6.015, -4.253], [2.005, 2.005, -4.253], [2.005, 6.015, -4.253], [-2.005, 6.015, -4.253], [-6.015, 8.019, -2.835], [2.005, 4.01, -2.835], [-2.005, 4.01, -2.835], [-2.005, 8.019, -2.835], [-4.01, 4.01, -1.418], [-4.01, 8.019, -1.418], [4.01, 4.01, -1.418], [0.0, 4.01, -1.418], [-4.01, 6.015, 0.0], [-4.01, 10.024, 0.0], [0.0, 2.005, 0.0], [0.0, 6.015, 0.0], [2.005, 6.015, 1.418], [-2.005, 6.015, 1.418], [-6.015, 6.015, 1.418], [2.005, 2.005, 1.418], [-2.005, 4.01, 2.835], [-2.005, 8.019, 2.835], [-6.015, 8.019, 2.835], [2.005, 4.01, 2.835], [4.01, 4.01, 4.253], [0.0, 4.01, 4.253], [0.0, 8.019, 4.253], [-4.01, 8.019, 4.253], [-0.011, 1.999, 5.681], [0.032, 6.003, 5.694], [-4.004, 6.014, 5.661], [-4.029, 10.034, 5.673], [-6.015, 6.086, 7.06], [-1.997, 5.965, 7.079], [-6.041, 10.001, 7.106], [2.035, 5.976, 7.166], [-2.073, 8.052, 8.372], [-1.896, 3.986, 8.557], [2.124, 3.929, 8.59], [-6.019, 8.042, 8.582], [-0.092, 8.041, 9.696], [-3.966, 8.078, 9.918], [-3.932, 11.845, 10.122], [0.274, 4.04, 10.152], [-3.898, 6.014, 11.145], [-1.904, 4.264, 11.435], [-0.379, 1.776, 11.604], [-3.589, 9.768, 11.687], [-0.391, 6.71, 11.717], [-1.231, 9.007, 13.044], [-3.934, 11.823, 13.108], [-5.877, 9.705, 13.207], [1.615, 6.203, 13.241], [-3.145, 6.943, 13.327], [-0.638, 4.256, 13.574], [-5.565, 7.349, 14.495], [-3.489, 9.407, 14.647], [1.882, 3.918, 14.632], [-2.97, 4.632, 14.651], [-0.821, 6.749, 14.72], [-0.222, 1.851, 14.836], [-3.216, 7.045, 15.926], [-5.858, 9.627, 15.988], [-1.221, 9.048, 15.987], [-3.842, 11.616, 16.02], [-0.514, 4.278, 16.02], [1.459, 6.29, 16.056], [1.837, 3.954, 17.374], [-0.883, 6.642, 17.38], [-3.546, 9.314, 17.385], [-0.172, 1.958, 17.431], [-2.871, 4.65, 17.331], [-5.523, 7.33, 17.356], [-0.519, 4.289, 18.763], [-3.2, 6.98, 18.709], [-5.872, 9.654, 18.77], [1.474, 6.303, 18.744], [-1.19, 8.985, 18.722], [-3.86, 11.657, 18.732], [-0.18, 1.955, 20.154], [-2.841, 4.658, 20.034], [-5.535, 7.321, 20.139], [1.818, 3.961, 20.138], [-0.873, 6.632, 20.131], [-3.55, 9.307, 20.05]]}}], "notes_on_the_results": {"notes": ["in cells 1, 2 and 3 the two interfaces together are rich in the semiconductor's anions, as the search could choose among a face's endings and add atoms; a real contact with fewer to draw on could have another barrier", "in all of its cells the two crystals have mixed, so the interface isn't abrupt: the barrier there is that of the mixed layer found, and not of the contact's own crystal and face, and the interface energy includes the heat of that reaction, as far as this thin cell and short search let it go", "the search could add or remove atoms at the chemical potentials given, as if from a reservoir, and the interface energy includes what that gained; had the two crystals been their only source, with pure elements left over, the same cells would give 1.00 J/m², or less if those elements reacted in turn", "the calculated gap is 0.2 to 0.4 eV narrower than the measured one"]}, "run_times": ["structure search with the learned potential PET-MAD, 4 runs (115 to 159 atoms): 423 to 996 s each on 16 vCPUs (AMD EPYC, Intel Xeon).", "r²SCAN relaxation in our DFT code, 3 runs (115 to 155 atoms): 93 to 161 s each on 16 vCPUs (AMD EPYC, Intel Xeon).", "r²SCAN single point in our DFT code (126 atoms): 1,145 s on 16 vCPUs (AMD EPYC).", "r²SCAN single point in our DFT code (155 atoms): 219 s on 60 vCPUs (Intel Xeon).", "r²SCAN single point in our DFT code (115 atoms): 292 s on 16 vCPUs (Intel Xeon)."]}